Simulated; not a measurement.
{"formula": "RbNbCl6", "space_group": "C2/c", "property": "band gap", "method": {"name": "HSE06, without phonons or spin–orbit coupling, but for the values that name the coupling", "program": "dft", "known_error": "We have no test on such crystals, and in our tests on other compounds of early transition metals HSE06 was usually wider than the measured gap, mostly an edge of absorption, by 0.4 to 1.0 eV."}, "notes": ["Coordinates of k are in the reciprocal axes of the conventional cell."], "values": {"band_gap_eV": 3.31, "gap_type": "direct", "valence_top_at": "zone-boundary point k = (0.5, 0.5, −0.5)", "conduction_bottom_at": "zone-boundary point k = (0.5, 0.5, −0.5)", "least_direct_gap_eV": 3.31, "band_gap_with_spin_orbit_eV": 3.29}, "structure": {"cell": {"a": 11.845, "b": 6.134, "c": 11.961, "beta": 101.54}, "sites": [["Rb", "4e", 0, 0.0978, 0.25], ["Nb", "4c", 0.25, 0.25, 0], ["Cl", "8f", 0.0775, 0.4018, 0.8945], ["Cl", "8f", 0.1464, 0.0632, 0.535], ["Cl", "8f", 0.2141, 0.4133, 0.1686]], "relaxed_in": "r²SCAN+rVV10", "starting_structure": "a calculated one from the Materials Project"}, "ground_state": {"method": "r²SCAN+rVV10", "program": "dft", "energy_above_hull_meV_per_atom": 0, "band_gap_eV": 2.49, "magnetic_order": "none"}, "notes_on_the_results": {"notes": ["The valence bands are as high at a point near k = (0.04, 0.14, −0.02), to within 0.01 eV.", "The gap with spin–orbit coupling is HSE06's, less the 0.02 eV that the coupling takes from the gap in r²SCAN on this structure."]}, "run_times": {"this_property": ["HSE06 single point with band energies (16 atoms, 24 k-points, bands at 5 k-points): 27 s on 16 vCPUs (AMD EPYC).", "r²SCAN single point, 2 runs (16 atoms): 6 s (24 k-points) and 12 s (98 k-points) on 4 vCPUs (AMD EPYC 9R45).", "r²SCAN single point with band energies, 3 runs (16 atoms, 24 k-points): from 11 s (bands at 30 k-points) to 19 s (bands at 80 k-points) on 4 vCPUs, summing to 48 s.", "r²SCAN+SOC single point with band energies (16 atoms, 24 k-points, with a search for the band edges over many further k-points): 30 s on 16 vCPUs (Intel Xeon).", "Together these used 20 vCPU-minutes.", "Of these, the runs added for a study of the band edges with spin–orbit coupling (methods run: r²SCAN, r²SCAN+SOC) used 12 vCPU-minutes.", "A calculation may also rest on runs that weren't added for it."]}}